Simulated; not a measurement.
{"formula": "ScNiCuSn", "space_group": "F-43m", "property": "Mössbauer parameters", "of": {"nucleus": "119Sn"}, "method": {"name": "r²SCAN", "program": "dft", "known_error": "In our tests its isomer shifts missed 27 measured ones by 0.12 mm/s on average, and its splittings were typically a quarter off, and too large for tin(II)."}, "notes": ["The parameters are for atoms at rest. Velocities are for the γ ray of 23.87 keV.", "The isomer shift is against CaSnO₃ or SnO₂, from the density at the nucleus by a straight line that is fitted to the measured shifts of 27 sites. How well it ranks similar crystals hasn't been tested.", "The values leave out spin–orbit coupling."], "structure": {"cell": {"a": 6.281}, "sites": [["Sc", "4a", 0, 0, 0], ["Ni", "4c", 0.25, 0.25, 0.25], ["Cu", "4d", 0.75, 0.75, 0.75], ["Sn", "4b", 0.5, 0.5, 0.5]], "relaxed_in": "r²SCAN", "starting_structure": "a calculated one from the Open Quantum Materials Database"}, "values": {"sites": {"Sn": {"isomer_shift_mm_per_s": 1.31, "quadrupole_splitting_mm_per_s": 0}}}, "ground_state": {"method": "r²SCAN", "program": "dft", "energy_above_hull_meV_per_atom": 59, "magnetic_order": "none"}, "notes_on_the_results": {"notes": ["By Löwdin's projections, Sn's valence shell holds 1.38 s and 3.49 p electrons. These counts move charge from anions to cations, so they compare only between sites with like neighbours, and to about 0.03 electron. In a few test crystals an s electron was worth about +3.6 mm/s of shift, and a p electron −0.4."]}, "run_times": {"this_property": ["r²SCAN single point with electric field gradients, 2 runs (4 atoms): 24 s (19×19×19 k-mesh) and 37 s (25×25×25 k-mesh) on 4 vCPUs (AMD EPYC).", "r²SCAN single point (4 atoms, 15×15×15 k-mesh): 15 s on 4 vCPUs (AMD EPYC).", "Together these used 5.1 vCPU-minutes."]}}